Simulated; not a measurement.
{"formula": "Mg2GaAl3", "space_group": "R-3m", "property": "Bader charges", "method": {"name": "r²SCAN, with Bader's analysis of the density", "program": "our DFT code", "known_error": "In our tests on over 100 crystals, our DFT code's and VASP's mean charges of an element differed by 0.01 e in the median, and by about 0.3 e at most, in perchlorates, where our DFT code's match a calculation with all the electrons."}, "notes": ["A Bader charge is not an oxidation state: in a salt it's usually smaller, and in an alloy it also counts how the atoms share the space.", "Our own script averages the atoms' charges, and gives any maximum of the density on a bond between two like atoms of a non-metal or metalloid to those atoms.", "Electrons between the atoms, as in an electride, count as an atom's unless the density has a maximum there."], "structure": {"cell": {"a": 5.398, "c": 13.001}, "sites": [["Mg", "6c", 0, 0, 0.3765], ["Ga", "3a", 0, 0, 0], ["Al", "9d", 0.5, 0, 0.5]], "relaxed_in": "r²SCAN", "starting_structure": "a calculated one from the Alexandria database"}, "values": {"mean_charges_e": {"Mg": 1.54, "Ga": -1.76, "Al": -0.44}, "mean_basin_volumes_Å3": {"Mg": 7.1, "Ga": 28.3, "Al": 22.3}}, "ground_state": {"method": "r²SCAN", "program": "our DFT code", "energy_above_hull_meV_per_atom": 47, "magnetic_order": "none"}, "notes_on_the_results": {"notes": ["The remaining notes are on the crystal's structure and ground state.", "The crystal's relaxation began in space group C2/m with 6 atoms in the primitive cell, and ended within 0.03 Å of the higher symmetry of space group R-3m."]}, "run_times": {"this_property": ["Our DFT code, r²SCAN single point with Bader charges (6 atoms, 9×9×9 k-mesh): 11 s on 4 vCPUs (AMD EPYC)."]}}